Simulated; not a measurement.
{"formula": "Cs2H2As2O7", "space_group": "C2/c", "property": "refractive index and optical absorption", "method": {"name": "r²SCAN by independent particles, moved to HSE06's gap, without excitons, local fields, phonons or spin–orbit coupling", "program": "dft", "known_error": "In our tests on 54 crystals with direct gaps over 1.2 eV, it missed the refractive index measured below the gap by 3% on average, while Abbe numbers were about a quarter too high, and absorption near the edge was often only half the measured."}, "notes": ["The remaining notes are on the crystal's structure and ground state.", "The gap in r²SCAN is typically 20 to 30% too narrow, by our tests."], "structure": {"cell": {"a": 8.193, "b": 9.238, "c": 11.835, "beta": 90.73}, "sites": [["Cs", "8f", 0.007, 0.2287, 0.021], ["H", "8f", 0.1775, 0.1991, 0.7365], ["As", "8f", 0.1907, 0.4875, 0.7364], ["O", "4e", 0, 0.4215, 0.25], ["O", "8f", 0.1858, 0.3357, 0.811], ["O", "8f", 0.1862, 0.107, 0.6893], ["O", "8f", 0.232, 0.4804, 0.6009]], "relaxed_in": "r²SCAN", "starting_structure": "a guess, made by putting other elements into another crystal's structure, and relaxing or resizing it with learned potentials"}, "values": {"refractive_index_at_long_wavelengths": 1.61, "electronic_permittivity": 2.61, "refractive_index_at_589_nm": 1.63, "refractive_index_at_589_nm_by_polarisation": {"nearly perpendicular to the bc plane": 1.6, "along b": 1.64, "at 9° from c": 1.65}, "birefringence_at_long_wavelengths": 0.052, "birefringence_at_589_nm": 0.054, "abbe_number": 56, "onset_of_direct_absorption_at_1_per_μm_eV": 6.25, "onset_above_band_gap_eV": 0.47, "onset_of_direct_absorption_at_10_per_μm_eV": 6.87, "direct_absorption_at_589_nm_per_μm": 0, "efficiency_of_an_ideal_solar_cell_0.5_μm_thick_by_direct_absorption_percent": 0.0}, "ground_state": {"method": "r²SCAN", "program": "dft", "energy_above_hull_meV_per_atom": 0, "magnetic_order": "none"}, "notes_on_the_results": {"notes": ["Every transition is moved up by 1.17 eV, which makes the least direct gap 5.78 eV, as in HSE06. That is also its band gap.", "The transition across r²SCAN's least direct gap, at Γ, is forbidden or nearly so: its Kane energy 2|p|²/m is under 0.01 eV. The first transition at that point whose mean Kane energy is 1 eV or more lies 0.66 eV higher.", "Direct absorption that is under 1 per μm, but can still matter in a thick piece, begins at the least direct gap of 5.78 eV.", "Some polarisation reaches 1 per μm at 6.16 eV, and at 6.58 eV all of them do, a spread of 0.42 eV. The first polarisation lies at 7° from a and the last at 12° from c, 86° apart.", "Up to 13 eV, the mean ε₂, smoothed by 0.1 eV, has peaks of 1.9 at 8.0 eV and 2.5 at 10.3 eV.", "The onsets share the error of HSE06's gap. In our tests on crystals other than halides to which it gave 4 to 6 eV, HSE06 missed 14 measured band gaps by 0.4 eV on average, nearly always too narrow, and 28 edges of absorption by as much, either way."]}, "run_times": {"this_property": ["HSE06 single point with band energies (26 atoms, 16 k-points, bands at 3 k-points): 45 s on 16 vCPUs (Intel Xeon).", "r²SCAN single point with independent-particle optics (26 atoms, 45 k-points, 182 bands, k·p interpolation between the k-points): 1.9 min on 4 vCPUs (Intel Xeon).", "r²SCAN single point with independent-particle optics (26 atoms, 45 k-points, 1 k-point for the optics, 55 empty bands): 16 s on 16 vCPUs (Intel Xeon).", "Together these used 24 vCPU-minutes."]}}